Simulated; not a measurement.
{"formula": "FeTe", "space_group": "P4/nmm", "property": "relaxed structure and ground state", "method": {"name": "optB86b-vdW", "program": "VASP 6.6.1", "in_general": "The crystal is relaxed with density functional theory in VASP, a plane-wave PAW code, using optB86b-vdW, a nonlocal van der Waals functional, with spin. DFT starts from a learned potential's guess (PET-MAD or PET-OMat) where that lies near the starting structure, and from the starting structure too where the guess goes far. A few collinear magnetic orders are tried wherever a moment survives, and the relaxation keeps the starting symmetry unless such an order lowers it. All this is at 0 K, for perfectly ordered crystals, without zero-point energy, spin–orbit coupling or a Hubbard U. VASP gives the energies, forces and stresses, and our own optimiser moves the atoms and the cell, with the stress corrected for the finite cutoff.", "caveats": ["This functional's exchange is a GGA's, which makes a magnetic insulator's gap far too narrow, or closes it. In our test rev-vdW-DF2 gave NiCl₂ 1.0 eV, where HSE06 gave 4.2.", "The ground state's runs didn't search the filling of the open d or f shell, so a state of lower energy, perhaps with a gap, may have been missed.", "Real crystals have extra Fe between the layers, as in Fe₁.₀₅Te. It is left out here."]}, "notes": ["This functional's exchange is a GGA's, which makes a magnetic insulator's gap far too narrow, or closes it. In our test rev-vdW-DF2 gave NiCl₂ 1.0 eV, where HSE06 gave 4.2."], "values": {"volume_Å3_per_atom": 22.0, "density_g_per_cm3": 6.92, "band_gap_eV": 0.0, "magnetic_order": "antiferromagnetic", "net_spin_moment_μB_per_formula_unit": 0.0, "largest_atomic_spin_moment_μB": 2.24}, "structure": {"origin_choice": 2, "cell": {"a": 3.702, "c": 6.419}, "sites": [["Fe", "2a", 0.75, 0.25, 0], ["Te", "2c", 0.25, 0.25, 0.2778]], "relaxed_in": "optB86b-vdW", "starting_structure": "a calculated one from the Materials Project", "before_relaxation": {"space_group": "P4/nmm", "origin_choice": 2, "cell": {"a": 3.656, "c": 6.515}, "sites": [["Fe", "2a", 0.75, 0.25, 0], ["Te", "2c", 0.25, 0.25, 0.2797]]}}, "notes_on_the_results": {"notes": ["Relaxed FeTe: space group P4/nmm, 4 atoms in the primitive cell, 22.00 Å³ per atom, 6.92 g/cm³", "Neighbours: Fe has 4 Te at 2.57 Å and 4 Fe at 2.62 Å [FeTe₄ tetrahedron, angles 92 to 119°]. Te has 4 Fe at 2.57 Å.", "The strongest bonds, judged by their lengths, form layers, and the shortest contact between those is Te–Te at 3.87 Å.", "Elemental Fe couldn't be calculated in optB86b-vdW, so there is no formation energy.", "Magnetism: antiferromagnetic, with no net moment. Spins are opposed in half of the Fe–Fe pairs at 2.62 Å and in half at 3.70 Å. The spins form (101) layers 1.6 Å apart, two up and two down. The moments within atomic spheres, whose radii are about 0.4 of each atom's shortest bond and so grow with it, are Fe ±2.24 μB.", "This is the lowest state found from 17 collinear starts. On the structure relaxed from parallel spins, rougher runs with fewer k-points give the states these energies in meV per Fe, by the share of Fe–Fe pairs that are opposed: parallel, 0; none at 2.56 Å and half at 6.45 Å, +15.7; none at 2.56 Å and all at 6.45 Å, +36; this order (half at 2.56 Å and all at 6.45 Å), +37; all at 2.56 Å and all at 6.45 Å, +188. With each relaxed and with the full k-points, this state lies 12.4 meV per Fe below parallel spins. The list leaves out further states, from +50 up.", "This order strains the crystal by up to 2.6% and shifts atoms by up to 0.08 Å, which is averaged out in the structure above. Before that averaging, Fe has 4 Te (1 at 2.55, 2 at 2.58 and 1 at 2.59 Å).", "Band gap (optB86b-vdW): none, so it is a metal. The density of states at the Fermi level, averaged over about 0.1 eV, is 0.73 per eV per atom."]}, "run_times": {"this_calculation": ["VASP, optB86b-vdW single point, 19 runs (light settings): from 22 s (4 atoms, 294 k-points) to 6.0 min (8 atoms, 144 k-points, spin-polarised) on 16 vCPUs, summing to 32 min.", "VASP, optB86b-vdW single point, 3 runs (16 atoms, spin-polarised, light settings): from 2.6 min (72 k-points) to 3.7 min (90 k-points) on 32 vCPUs, summing to 9.3 min.", "The learned potential PET-OMat, finite-difference Hessian to precondition DFT's relaxation, 12 runs: from 10 s (4 atoms) to 17 s (8 atoms) on 4 vCPUs (AMD EPYC), summing to 2.5 min.", "VASP, optB86b-vdW relaxation, 10 runs: from 2.7 min (4 atoms, 216 k-points, spin-polarised, 4 steps) to 27 min (8 atoms, 108 k-points, spin-polarised, 7 steps) on 16 vCPUs, summing to 2.0 h.", "VASP, optB86b-vdW relaxation, 2 runs (16 atoms, spin-polarised): 13 min (128 k-points, 3 steps) and 33 min (54 k-points, 6 steps) on 32 vCPUs (AMD EPYC).", "VASP, optB86b-vdW single point with band energies (8 atoms, 252 k-points, bands at 200 k-points, spin-polarised): 28 min on 16 vCPUs (AMD EPYC).", "Together these used 77 vCPU-hours."]}}